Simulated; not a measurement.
{"formula": "La2MnNi3As4", "space_group": "P-4m2", "property": "Bader charges", "method": {"name": "r²SCAN, with Bader's analysis of the density", "program": "our DFT code", "known_error": "In our tests on over 100 crystals, our DFT code's and VASP's mean charges of an element differed by 0.01 e in the median, and by about 0.3 e at most, in perchlorates, where our DFT code's match a calculation with all the electrons."}, "notes": ["Sites are numbered by element in the order of the structure's list, and are given only where an element's atoms differ by 0.05 e or more.", "A Bader charge is not an oxidation state: in a salt it's usually smaller, and in an alloy it also counts how the atoms share the space.", "Our own script averages the atoms' charges, and gives any maximum of the density on a bond between two like atoms of a non-metal or metalloid to those atoms.", "Electrons between the atoms, as in an electride, count as an atom's unless the density has a maximum there.", "The remaining notes are on the crystal's structure and ground state.", "r²SCAN can give a metal moments that are too large, or that the real one lacks, and can choose the wrong order."], "values": {"mean_charges_e": {"La": 1.57, "Mn": 0.68, "Ni": -0.16, "As": -0.83}, "charges_of_unlike_sites_e": {"As1": -0.53, "As2": -0.52, "As3": -1.13}, "mean_basin_volumes_Å3": {"La": 20.7, "Mn": 12.9, "Ni": 13.6, "As": 20.5}}, "structure": {"cell": {"a": 4.267, "c": 9.719}, "sites": [["La", "2g", 0, 0.5, 0.259], ["Mn", "1a", 0, 0, 0], ["Ni", "1b", 0.5, 0.5, 0], ["Ni", "2g", 0, 0.5, 0.6094], ["As", "1c", 0.5, 0.5, 0.5], ["As", "1d", 0, 0, 0.5], ["As", "2g", 0, 0.5, 0.8614]], "relaxed_in": "r²SCAN", "starting_structure": "a calculated one from the Alexandria database"}, "ground_state": {"method": "r²SCAN", "program": "our DFT code", "energy_above_hull_meV_per_atom": 36, "magnetic_order": "antiferromagnetic"}, "run_times": {"this_property": ["Our DFT code, r²SCAN single point with Bader charges (20 atoms, 243 k-points, spin-polarised): 83 s on 16 vCPUs (AMD EPYC)."]}}